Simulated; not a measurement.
{"formula": "Ca2V3O8", "space_group": "P6_3", "property": "a calculation that gave no result", "of": {"calculation": "a switching path"}, "method": {"name": "a switching path, for the crystal as relaxed in r²SCAN+U (U = 1 eV on V)", "program": "The DFT code for the ground state"}, "notes": ["The remaining notes are on the crystal's structure and ground state.", "r²SCAN+U can choose the wrong magnetic order, or give one to a crystal that really has none.", "A U can give moments to a compound with one d electron that really has none, as it does the metal SrVO₃, and VO₂, whose ions really pair."], "caution": "The crystal's structure or ground state is in some doubt; see the notes after the results.", "structure": {"cell": {"a": 5.962, "c": 10.506}, "sites": [["Ca", "2b", "1/3", "2/3", 0], ["Ca", "2b", "1/3", "2/3", 0.4158], ["V", "6c", 0.1484, 0.3265, 0.6904], ["O", "2a", 0, 0, 0.091], ["O", "2b", "1/3", "2/3", 0.7876], ["O", "6c", 0.0429, 0.5347, 0.589], ["O", "6c", 0.137, 0.8284, 0.2832]], "relaxed_in": "r²SCAN+U (U = 1 eV on V)", "starting_structure": "a calculated one from the Alexandria database"}, "ground_state": {"method": "r²SCAN+U", "program": "dft", "energy_above_hull_meV_per_atom": 129, "magnetic_order": "antiferromagnetic"}, "notes_on_the_results": {"notes": ["The polarisation would be the change from a reference, a non-polar structure halfway to the reversed crystal, and each one that DFT was given couldn't be relaxed, or changed too far as it relaxed.", "The remaining notes are on the crystal's structure and ground state.", "Another structure of this formula, one from the Materials Project in space group C2/m, lies 106 meV per atom below the crystal."]}, "run_times": {"this_calculation": ["r²SCAN+U relaxation, 8 runs (52 atoms, 16 k-points, spin-polarised): from 26 s (2 steps) to 8.0 min (36 steps) on 16 vCPUs (AMD EPYC), summing to 22 min.", "r²SCAN+U single point, 4 runs (52 atoms, spin-polarised): from 81 s to 3.1 min (both of those: 60 k-points) on 16 vCPUs, summing to 9.1 min.", "Together these used 8.4 vCPU-hours."]}}